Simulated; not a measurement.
{"formula": "YSc3Se6", "space_group": "P2_1/m", "property": "self-trapping of a carrier as a small polaron", "of": {"carrier": "electron"}, "method": {"name": "r²SCAN supercell at one k-point, searched from several distortions in PBEsol, with the carrier's self-interaction avoided by taking its energy from an orbital of the distorted, neutral cell and its forces from a run with a twentieth of it", "program": "VASP 6.6.1, with our DFT code for the permittivities", "known_error": "In 34 cases in oxides and halides, of which only three were free holes, it agreed with measurement on whether a carrier traps itself."}, "notes": ["A starting distortion around a single atom was calculated for Sc and Y, and for no other element.", "Only a few of the crystal's bonds and sites were distorted, so a trap elsewhere isn't ruled out."], "structure": {"cell": {"a": 11.561, "b": 3.909, "c": 11.381, "beta": 112.37}, "sites": [["Y", "2e", 0.0491, 0.25, 0.2056], ["Sc", "2e", 0.1662, 0.25, 0.5957], ["Sc", "2e", 0.437, 0.25, 0.338], ["Sc", "2e", 0.7058, 0.25, 0.9802], ["Se", "2e", 0.1064, 0.25, 0.9684], ["Se", "2e", 0.3923, 0.25, 0.5616], ["Se", "2e", 0.4534, 0.25, 0.113], ["Se", "2e", 0.7418, 0.25, 0.757], ["Se", "2e", 0.7911, 0.25, 0.2385], ["Se", "2e", 0.9264, 0.25, 0.5878]], "relaxed_in": "r²SCAN", "starting_structure": "a calculated one from the Alexandria database"}, "values": {"trapping_energy_eV": 0.0}, "ground_state": {"method": "r²SCAN", "program": "our DFT code", "energy_above_hull_meV_per_atom": 38, "magnetic_order": "none"}, "notes_on_the_results": {"notes": ["The supercell has 60 atoms, and its images lie 11.4 Å apart. In that cell, at one mean-value k-point, away from Γ, VASP relaxed five starting distortions with PBEsol, in which none bound the electron, and then the likeliest of them with r²SCAN. In r²SCAN, at that k-point, the undistorted cell's lowest empty orbital is 61% on Sc, 22% on Y and 16% on Se, counting only what lies within spheres about the atoms, which would miss much of it if it is s-like.", "No self-trapped electron was found. From the likeliest starting structure it spread too far to count as localised in both functionals, even when the forces that it exerts on the atoms were artificially increased. So the trapping energy is given as 0. A large polaron, wider than the cell, isn't ruled out.", "The remaining notes are on the crystal's structure and ground state.", "At its size, the gap in r²SCAN is typically 20 to 40% too narrow, by our tests, and can be under half the real one."]}, "run_times": {"this_property": ["Our DFT code, r²SCAN single point (20 atoms, 24 k-points): 44 s on 4 vCPUs (Intel Xeon).", "Our DFT code, r²SCAN DFPT Γ-point phonons, permittivity and Born charges with their ground state (20 atoms, 90 k-points, further k-points of its own for the field's response): 5.5 min on 16 vCPUs (AMD EPYC)."]}}